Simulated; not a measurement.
{"formula": "Sr2PuHfO6", "space_group": "C2/m", "property": "band gap", "method": {"name": "HSE06, without phonons or spin–orbit coupling", "program": "dft", "known_error": "We have no test on such magnets, and in our tests on four magnetic dioxides of actinides HSE06 missed the measured gap by 0.3 eV on average."}, "notes": ["Spin–orbit coupling, which is left out, splits a partly filled f shell, and may change this gap markedly.", "Coordinates of k are in the reciprocal axes of the conventional cell.", "The remaining notes are on the crystal's structure and ground state.", "A partly filled 5f shell has several states in r²SCAN, and a calculation can end in one that is up to 0.1 eV per atom above the lowest, with another gap and another ranking of the magnetic orders.", "r²SCAN puts the filled 5f levels of plutonium too high and the empty ones too low, so the real gap may be much wider than r²SCAN's, as it was by 1.5 to 2 eV in our tests of three dioxides.", "r²SCAN can choose the wrong magnetic order, or give one to a crystal that really has none."], "caution": "The crystal's structure or ground state is in some doubt; see the notes after the results.", "values": {"band_gap_eV": 3.49, "gap_type": "direct", "valence_top_at": "zone-boundary point k = (1, 0, −0.5)", "conduction_bottom_at": "zone-boundary point k = (1, 0, −0.5)", "least_direct_gap_eV": 3.49, "band_gap_with_spin_orbit_eV": null}, "structure": {"cell": {"a": 10.177, "b": 5.917, "c": 5.959, "beta": 124.83}, "sites": [["Sr", "4i", 0.247, 0, 0.73], ["Pu", "2a", 0, 0, 0], ["Hf", "2d", 0, 0.5, 0.5], ["O", "4i", 0.259, 0, 0.1635], ["O", "8j", 0.0555, 0.2551, 0.3156]], "relaxed_in": "r²SCAN", "starting_structure": "a calculated one from the Open Quantum Materials Database"}, "ground_state": {"method": "r²SCAN", "program": "dft", "energy_above_hull_meV_per_atom": 39, "band_gap_eV": 1.17, "band_gap_with_spin_orbit_eV": 1.23, "magnetic_order": "ferromagnetic", "kind_of_order_is_decided_in_this_method": false}, "notes_on_the_results": {"notes": ["Both edges belong to the majority spin.", "The valence bands are as high at a point near k = (0.83, 0, −0.33), to within 0.01 eV.", "HSE06 with spin–orbit coupling isn't set up here for magnets. The change that the coupling makes in r²SCAN would leave a gap of 3.55 eV, but what it does to this partly filled shell there needn't hold in HSE06.", "The remaining notes are on the crystal's structure and ground state.", "The ground state's moments on plutonium are the spins alone, without the orbital moments that spin–orbit coupling brings. The real moments on plutonium, and their order, may be quite different, or they may vanish.", "The magnetic order is undecided, since the lowest states are too close to rank with confidence.", "The gap depends on the order: in r²SCAN and on the same k-points, another state, with opposed spins and no net moment, has a gap that is 0.16 eV wider."]}, "run_times": {"this_property": ["HSE06 single point with band energies, 2 runs (10 atoms, 48 k-points, bands at 4 k-points, spin-polarised): 98 s to 2.2 min each on 16 vCPUs.", "PBEsol+U single point, 2 runs (10 atoms, 16 k-points, spin-polarised): 13 s each on 4 vCPUs (Intel Xeon).", "PBEsol+U search for the lowest filling of the orbitals (10 atoms, 16 k-points, spin-polarised, light settings): 56 s on 4 vCPUs (Intel Xeon).", "Together these used 67 vCPU-minutes."]}}